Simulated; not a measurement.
{"formula": "CdGeAs2", "space_group": "I-42d", "property": "point defect", "of": {"defect": "As vacancy"}, "method": {"name": "DD-RSH-CAM supercell at one k-point, with the atoms held where r²SCAN+rVV10 left them after a search in PBEsol, and corrected for its size", "program": "VASP 6.6.1, with our DFT code for the band gap and the permittivities, and pydefect 0.10.1 for the correction", "known_error": "Seven anion vacancies' levels were 0.2 eV from measured ones on average."}, "notes": ["Those differ slightly, which adds to the error of any difference between the runs, and can by itself fail a check.", "Only the nearest neighbours are listed, so longer bonds may be left out."], "caution": "Some of these results are doubtful; see the notes after them.", "values": {"host_band_gap_eV": 0.59, "stable_charges": [1, 0, -1], "transition_levels": [{"charges": "+1/0", "above_valence_band_eV": null, "below_conduction_band_eV": null}, {"charges": "0/-1", "above_valence_band_eV": null, "below_conduction_band_eV": null}]}, "structure": {"cell": {"a": 5.957, "c": 11.236}, "sites": [["Cd", "4a", 0, 0, 0], ["Ge", "4b", 0, 0, 0.5], ["As", "8d", 0.2784, 0.25, 0.125]], "relaxed_in": "r²SCAN+rVV10", "starting_structure": "a calculated one from the Materials Project"}, "ground_state": {"method": "r²SCAN+rVV10", "program": "our DFT code", "energy_above_hull_meV_per_atom": 0, "magnetic_order": "none"}, "notes_on_the_results": {"notes": ["Charges from +3 to −3 were calculated, in a supercell of 48 atoms whose images lie 11.0 Å apart. There, at one mean-value k-point, away from Γ, VASP relaxed 20 defect structures with PBEsol, and then, with r²SCAN+rVV10, the best at each charge that the defect held. A relaxation stops, often at its first step in the second functional, once it is predicted to gain under 4 meV more in the first or 8 meV in the second, and that gain is counted. One that runs out of steps may have up to 50 meV left. The size correction (after Kumagai and Oba) uses a static permittivity of 15.2 to 15.7 by axis, from our DFT code's perturbation theory with r²SCAN. That functional gives this crystal a direct gap of only 0.18 eV, so the permittivity is a rough one, from a coarse k-mesh that avoids the points of high symmetry.", "VASP then ran DD-RSH-CAM on three of the defect's structures and on the perfect cell, with the atoms held. Those are the states that were stable in r²SCAN or might become so, and the hybrid hasn't tested any other charge. The valence-band top is the perfect cell's highest level, moved by r²SCAN's step from its k-point to the true top, and the gap of 0.6 eV is DD-RSH-CAM's by our DFT code. DD-RSH-CAM's share of exact exchange falls from 100% at short range to 7% at long range, which is the inverse of the crystal's electronic permittivity, and is half way between at 0.4 Å.", "A carrier is widely spread in the hybrid. In so small a cell its exchange with itself and the size correction then make its level too deep, so that isn't settled. In our tests such acceptors came out 0.15 to 0.35 eV deeper than measured.", "As the Fermi level rises through the gap, the defect's charge goes from +1 to 0, then −1. (+1/0) isn't settled, and came out 0.21 eV above the valence-band top and 0.38 eV below the conduction-band bottom. (0/−1) isn't settled, and came out 0.25 eV above the valence-band top and 0.34 eV below the conduction-band bottom.", "Counting from the valence-band top, the study from r²SCAN+rVV10's energies, in HSE06's gap of 0.5 eV, has (0/−1) at 0.04 eV. That puts (0/−1) 0.48 eV below HSE06's conduction-band bottom.", "At a charge of +1, its 2 nearest Ge (at first 2.44 Å away) move about 0.25 Å inwards, and its 2 nearest Cd (at first 2.63 Å away) move about 0.25 Å outwards. At a charge of 0, with one unpaired electron and 61% of the atoms' spin on two Ge and four As, one Cd atom nearby moves 1.3 Å towards the site, and then has 2 Ge at 2.88 to 2.98 Å, 3 As at 2.88 to 3.22 Å and 1 Cd at 3.47 Å. At a charge of −1, one Cd atom nearby moves 1.3 Å towards the site, and then has 2 Ge at 2.81 to 2.92 Å, 3 As at 2.89 to 3.25 Å and 1 Cd at 3.45 Å.", "At a charge of 0 a carrier has a wide orbital, which in so small a cell gains up to 0.12 eV too much by exchange with itself, so it may be bound that much less.", "The remaining notes are on the crystal's structure and ground state.", "In r²SCAN+rVV10, a gap as narrow as this crystal's is often half the real one, or less."]}, "run_times": {"this_property": ["Our DFT code, r²SCAN DFPT permittivity and Born charges with their ground state (8 atoms, 200 k-points, further k-points of its own for the field's response): 86 s on 16 vCPUs (AMD EPYC).", "Our DFT code, RPA@r²SCAN dielectric matrix at one q-point with its ground state (8 atoms, 4 k-points, 832 empty bands, 150 eV screening cutoff): 15 s on 16 vCPUs (AMD EPYC).", "Our DFT code, DD-RSH-CAM single point (8 atoms, 75 k-points): 41 s on 16 vCPUs (AMD EPYC).", "Our DFT code, DD-RSH-CAM's screened stand-in single point with band energies (8 atoms, 75 k-points, bands at 3 k-points): 56 s on 16 vCPUs (AMD EPYC).", "Our DFT code, r²SCAN single point, 2 runs (8 atoms): 5 s (75 k-points) and 8 s (200 k-points) on 4 vCPUs (AMD EPYC).", "Our DFT code, r²SCAN single point with band energies, 4 runs (8 atoms): from 6 s (147 k-points, bands at 3 k-points) to 13 s (5×5×5 k-mesh, bands at 4 k-points) on 4 vCPUs (AMD EPYC), summing to 39 s.", "Our DFT code, HSE06 single point (8 atoms, 75 k-points): 23 s on 16 vCPUs (AMD EPYC).", "Our DFT code, HSE06 single point with band energies (8 atoms, 75 k-points, bands at 3 k-points): 57 s on 16 vCPUs (AMD EPYC).", "Our DFT code, r²SCAN DFPT permittivity and Born charges with their ground state (8 atoms, 75 k-points): 13 min on 4 vCPUs (AMD EPYC).", "Our DFT code, r²SCAN DFPT Γ-point phonons with their ground state (8 atoms, 75 k-points): 9.9 min on 16 vCPUs (AMD EPYC).", "pydefect, finite-size charge corrections, 23 runs: 2 s each on 4 vCPUs (AMD EPYC), summing to 46 s.", "Its runs, timed or not, include those on the perfect crystal, and the semilocal search for the defect's structures."]}}